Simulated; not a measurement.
{"formula": "Zn3Te2Se", "space_group": "Cc", "property": "Raman spectrum", "method": {"name": "harmonic modes at Γ, from force constants by displacements in r²SCAN+rVV10, and Born charges and Raman tensors by perturbation theory in r²SCAN, with Placzek's formula for a powder's areas at 532 nm and 300 K, off resonance", "program": "The DFT code, with our own scripts for the modes, their symmetries and their areas", "known_error": "In our tests on 40 insulators, half of 110 measured Raman lines were met within 1.4%, and nine in ten within 7%; the line of largest area was the one that is measured strongest in 8 of 10 crystals (whose spectra we took from memory), and no efficiency was set against a measured one."}, "notes": ["Strongest means of largest area. Widths aren't calculated, and a narrow line may stand taller.", "Only a few kinds of bond are examined in naming a mode's motion, so it may also stretch others.", "Stability away from Γ wasn't calculated.", "The values leave out spin–orbit coupling.", "The remaining notes are on the crystal's structure and ground state.", "The gap in r²SCAN+rVV10 is typically 20 to 30% too narrow, by our tests.", "With spin–orbit coupling a gap in r²SCAN+rVV10 is usually too narrow, so it needn't be nearer the real one than the gap without."], "caution": "Some of these results are doubtful; see the notes after them.", "structure": {"cell": {"a": 7.269, "b": 12.589, "c": 7.265, "beta": 109.43}, "sites": [["Zn", "4a", 0, 0.0751, 0], ["Zn", "4a", 0.0044, 0.2396, 0.5187], ["Zn", "4a", 0.0268, 0.4165, 0.0199], ["Te", "4a", 0.3847, 0.0846, 0.1374], ["Te", "4a", 0.3854, 0.253, 0.6371], ["Se", "4a", 0.3853, 0.42, 0.1382]], "relaxed_in": "r²SCAN+rVV10", "starting_structure": "a calculated one from the Alexandria database"}, "values": {"lines_allowed_by_symmetry": 33, "strongest_line_cm-1": 175, "strongest_line_percent_of_area": 23, "strongest_line_efficiency_1e-9_per_cm_per_sr": 85, "total_efficiency_1e-9_per_cm_per_sr": 380, "lines": [{"frequency_cm-1": 46, "symmetry": "A″", "area_percent_of_strongest": null, "kinetic_energy_and_motion": "Te 47%, Zn 41%"}, {"frequency_cm-1": 46, "symmetry": "A′", "area_percent_of_strongest": null, "kinetic_energy_and_motion": "Te 47%, Zn 42%"}, {"frequency_cm-1": 57, "symmetry": "A′", "area_percent_of_strongest": "<1", "kinetic_energy_and_motion": "Te 50%, Zn 44%"}, {"frequency_cm-1": 60, "symmetry": "A″", "area_percent_of_strongest": 2, "kinetic_energy_and_motion": "Zn 49%, Te 36%, Se 15%"}, {"frequency_cm-1": 66, "symmetry": "A″", "area_percent_of_strongest": 17, "kinetic_energy_and_motion": "Zn 49%, Te 42%"}, {"frequency_cm-1": 67, "symmetry": "A′", "area_percent_of_strongest": 14, "kinetic_energy_and_motion": "Zn 54%, Te 28%, Se 18%"}, {"frequency_cm-1": 81, "symmetry": "A′", "area_percent_of_strongest": 34, "kinetic_energy_and_motion": "Zn 51%, Te 38%"}, {"frequency_cm-1": 81, "symmetry": "A″", "area_percent_of_strongest": 18, "kinetic_energy_and_motion": "Zn 53%, Te 36%"}, {"frequency_cm-1": 84, "symmetry": "A″", "area_percent_of_strongest": 12, "kinetic_energy_and_motion": "Zn 56%, Te 35%"}, {"frequency_cm-1": 86, "symmetry": "A′", "area_percent_of_strongest": 10, "kinetic_energy_and_motion": "Zn 58%, Te 29%"}, {"frequency_cm-1": 140, "symmetry": "A″", "area_percent_of_strongest": 9, "kinetic_energy_and_motion": "Te 56%, Zn 25%, Se 19%"}, {"frequency_cm-1": 141, "symmetry": "A″", "area_percent_of_strongest": 3, "kinetic_energy_and_motion": "Te 67%, Zn 19%"}, {"frequency_cm-1": 142, "symmetry": "A′", "area_percent_of_strongest": 23, "kinetic_energy_and_motion": "Te 54%, Zn 26%, Se 21%"}, {"frequency_cm-1": 145, "symmetry": "A′", "area_percent_of_strongest": 34, "kinetic_energy_and_motion": "Te 49%, Se 30%, Zn 21%"}, {"frequency_cm-1": 153, "symmetry": "A″", "area_percent_of_strongest": 3, "kinetic_energy_and_motion": "Zn 42%, Te 35%, Se 23%"}, {"frequency_cm-1": 167, "symmetry": "A′", "area_percent_of_strongest": 2, "kinetic_energy_and_motion": "Zn 80%, Te 18%; stretches Zn–Te"}, {"frequency_cm-1": 169, "symmetry": "A″", "area_percent_of_strongest": 2, "kinetic_energy_and_motion": "Zn 73%, Te 25%; stretches Zn–Te"}, {"frequency_cm-1": 175, "symmetry": "A′", "area_percent_of_strongest": 100, "kinetic_energy_and_motion": "Zn 77%, Te 23%; stretches Zn–Te"}, {"frequency_cm-1": 176, "symmetry": "A″", "area_percent_of_strongest": "<1", "kinetic_energy_and_motion": "Zn 72%, Te 27%; stretches Zn–Te"}, {"frequency_cm-1": 181, "symmetry": "A′", "area_percent_of_strongest": 18, "kinetic_energy_and_motion": "Zn 62%, Te 38%; stretches Zn–Te"}, {"frequency_cm-1": 182, "symmetry": "A″", "area_percent_of_strongest": 17, "kinetic_energy_and_motion": "Zn 64%, Te 36%; stretches Zn–Te"}, {"frequency_cm-1": 182, "symmetry": "A′", "area_percent_of_strongest": 27, "kinetic_energy_and_motion": "Zn 63%, Te 36%; stretches Zn–Te"}, {"frequency_cm-1": 183, "symmetry": "A″", "area_percent_of_strongest": 6, "kinetic_energy_and_motion": "Zn 66%, Te 33%; stretches Zn–Te"}, {"frequency_cm-1": 184, "symmetry": "A′", "area_percent_of_strongest": 4, "kinetic_energy_and_motion": "Zn 62%, Te 38%; stretches Zn–Te"}, {"frequency_cm-1": 187, "symmetry": "A′", "area_percent_of_strongest": 5, "kinetic_energy_and_motion": "Zn 57%, Te 40%; stretches Zn–Te"}, {"frequency_cm-1": 187, "symmetry": "A″", "area_percent_of_strongest": 3, "kinetic_energy_and_motion": "Zn 59%, Te 37%; stretches Zn–Te"}, {"frequency_cm-1": 189, "symmetry": "A″", "area_percent_of_strongest": 3, "kinetic_energy_and_motion": "Zn 75%, Te 23%; stretches Zn–Te"}, {"frequency_cm-1": 194, "symmetry": "A″", "area_percent_of_strongest": 7, "kinetic_energy_and_motion": "Se 55%, Zn 39%; stretches Zn–Se"}, {"frequency_cm-1": 199, "symmetry": "A′", "area_percent_of_strongest": 10, "kinetic_energy_and_motion": "Se 49%, Zn 48%; stretches Zn–Se"}, {"frequency_cm-1": 207, "symmetry": "A″", "area_percent_of_strongest": 7, "kinetic_energy_and_motion": "Se 54%, Zn 41%; stretches Zn–Se"}, {"frequency_cm-1": 207, "symmetry": "A′", "area_percent_of_strongest": 13, "kinetic_energy_and_motion": "Se 53%, Zn 42%; stretches Zn–Se"}, {"frequency_cm-1": 211, "symmetry": "A′", "area_percent_of_strongest": 26, "kinetic_energy_and_motion": "Se 54%, Zn 41%; stretches Zn–Se"}, {"frequency_cm-1": 211, "symmetry": "A″", "area_percent_of_strongest": 16, "kinetic_energy_and_motion": "Se 53%, Zn 41%; stretches Zn–Se"}], "optical_modes_by_where_symmetry_allows_them": {"Raman and infrared": "16A′ + 17A″"}, "mean_electronic_permittivity": 7.43}, "ground_state": {"method": "r²SCAN+rVV10", "program": "dft", "energy_above_hull_meV_per_atom": 13, "magnetic_order": "none"}, "notes_on_the_results": {"notes": ["Its lines under 50 cm⁻¹ aren't counted among the strongest, in the shares or in the efficiencies. They lie close to the laser's own line, and their areas go nearly as the inverse square of an unsure frequency. As calculated, and in percent of the strongest line above 50 cm⁻¹, those areas are under 1 at 46 and 4 at 46 cm⁻¹.", "In the vibration at 175 cm⁻¹, with the largest move of an atom taken as 0.1 Å, the first-order changes of length include +0.03 to +0.06 Å for Zn–Se (2.46 to 2.48 Å long, and changing most at 2.48) and −0.12 to +0.03 Å for Zn–Te (2.62 to 2.64 Å long, and changing most at 2.64).", "For the three strongest lines above 50 cm⁻¹, the sites with at least 15% of the kinetic energy are: Zn1 (56%) and Te1 (19%) in the A′ line at 175 cm⁻¹; Zn2 (23%), Te1 (20%), Te2 (18%) and Zn3 (16%) in the A′ line at 81 cm⁻¹; Se (30%), Te2 (25%) and Te1 (24%) in the A′ line at 145 cm⁻¹. An element's sites are numbered in the structure's order.", "With a least direct gap of only 1.72 eV in r²SCAN+rVV10, the Raman strengths are rough, and in our test a gap of 1.2 eV gave ZnO the wrong strongest line. They grow fast as a gap narrows, so any error in the gap shows in them, and a laser of 2.33 eV that is near the real gap, or above it, gives other strengths, by resonance.", "Polar modes are given at their transverse frequencies, with only the Raman area that is scattered within about 15 cm⁻¹ of those. Their longitudinal and oblique waves scatter at other frequencies, up to 229 cm⁻¹, and are left out of the lines, the total and the shares."]}, "run_times": {"this_property": ["r²SCAN+rVV10 finite-difference Γ-point phonons with their ground state (12 atoms, 60 k-points): 6.8 min on 4 vCPUs (AMD EPYC 9R45).", "r²SCAN DFPT permittivity and Born charges with their ground state (12 atoms, 60 k-points, 5×5×5 k-mesh for the density and further k-points of its own for the field's response): 9.6 min on 4 vCPUs (Intel Xeon).", "r²SCAN DFPT Raman tensors and χ⁽²⁾ with their ground state (12 atoms, 4×4×4 k-mesh, 6×6×6 k-mesh for the density and further k-points of its own for the field's response): 13 min on 16 vCPUs (AMD EPYC).", "Together these used 4.6 vCPU-hours."]}}